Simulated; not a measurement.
{"property": "local vibrational modes of a defect", "host": "bulk 2H-MoS₂", "formula": "MoS2", "defect": "F on a site of S paired with an interstitial H", "symbol": "F_S–H_i", "charge": "0", "space_group_of_the_host": "P6_3/mmc", "series": ["Local modes of an interstitial H paired with another defect, in bulk 2H-MoS₂", "Local modes of F_S–H_i in bulk 2H-MoS₂, by charge", "Local modes of F_S–H_i(0) across hosts"], "method": "Every value is calculated by DFT, and not measured, in the plane-wave PAW program VASP 6.6.1, and is in the meta-GGA r²SCAN unless it's under another method's name. The cell has 72 sites, on the measured lattice (Physical Review B 65, 0921051, 2002), with one mean-value k-point, a cutoff of 500 eV and the PAW files F_GW_new, H_GW, Mo_sv_GW and S_GW. Each run began with a rough one in PBEsol. The form and spin that it starts from were the lowest at this charge in HSE06, in a search of many sites, shapes and spins in our DFT code, on an earlier build, in which this charge is stable for some Fermi levels. That leaves out states whose carrier spreads into the host's bands. Such a search misses a lower form in about 4% of cases. r²SCAN relaxed that start, and moved each light atom (H#1 and F#2) by ±0.02 Å along three axes. The other force constants began as the perfect supercell's in r²SCAN, with guessed springs for new bonds. Those that a local mode needs were then calculated, by further moves along it, until at least 95% of it lay along calculated moves. That analysis is by our own code. To compare methods, the screened hybrid HSE06 and the GGAs PBEsol and RPBE were each set to relax the defect in that cell, and to move it there along the highest of those modes, up to three (only the highest of a degenerate set), allowing for a small change in their shape. All keep that one lattice. Each method's own would change its values. A stretch's anharmonic levels solve Schrödinger's equation on r²SCAN's curve along that mode alone. That leaves out its coupling to bends, rotation and the neighbours' own motion, which matters most for H between two atoms or in a strong hydrogen bond. There is no dispersion term, spin–orbit coupling, temperature or zero-point expansion of the lattice.", "lab_check": "For modes of H, r²SCAN passed a check against 43 measured lines, mostly stretches, in Si, Ge, III–V and II–VI compounds and oxides. Taking the anharmonic fundamental where one is given, it was 3.3% off on average and 12% at worst, and its changes between defects in one host were 15% off, with the right sign in all 61 that were over 3%. Ten of those stretches have only a harmonic value, which was 5% too high on average. With the same anharmonic shifts, HSE06 was about 4% off (mostly too high), PBEsol 6% (mostly too low) and RPBE 3%. For modes of heavier atoms, r²SCAN passed a check against 45 measured lines in semiconductors, with none in an oxide. It found no mode for one. Its harmonic values of the rest were 2.0% off on average and 9% at worst, and its changes between defects in one host were 8% off, with the right sign in 269 of the 270 that were over 3%. HSE06 was about 2% off, and PBEsol and RPBE 3 to 4% too low. Over both H and heavier atoms, 45 isotope shifts were 4.6% off. Most of the measured lines were read in abstracts, reviews and tables, and no mode in a gap of the host's bands was among them.", "known_error": "In 95 defects in oxides, nitrides and other crystals with wide gaps, a cell of about twice this size changed local modes by 0.5% on average and 2.6% at most, but for one that relaxed otherwise. A 2×2×2 k-mesh changed those of about 120 defects by 0.2% on average and 3% at most. Harder PAW files at 950 eV changed 115 defects' modes by 0.5% on average and 7% at most. Moving every atom changed three defects' by at most 0.2%. A mode near a band's edge can count as local in one cell and not in another, and one can be missed if it's weakly localised, above all in a gap, or if it lies mostly on a displaced neighbour. Under 1,000 cm⁻¹ HSE06's values, which come from its forces, are now and then rough. ", "definitions": "A local mode here lies outside the perfect crystal's phonon bands (over 1% above their top, or in a gap and 2.5% clear of them), and has at least 30% of its kinetic energy on the light atoms and their neighbours. The defect's other atoms may have modes of their own, which are given apart, and only where they were calculated and lie over 2% above the bands. The point group is that of the atoms within about 3 Å of the defect, to 0.05 Å. Modes that it makes degenerate are given as one, at their mean, since the cell's shape and its k-points can split them, and can lower the point group too. Wavenumbers are harmonic unless they're called anharmonic, and are for each element's commonest isotope. Whether a mode shows in infrared absorption or Raman scattering isn't calculated. A light atom's force constants and own wavenumbers are with every other atom held, along its three principal axes, and aren't lines of a spectrum. Its quartiles are those of the wavenumbers among which its kinetic energy along that axis is shared once all atoms move. Inside the host's bands these are rough, since they rest mostly on the perfect crystal's force constants, and are no sharp lines. A small v is a vacancy.", "structure_in_r²SCAN": {"shape": "One H lies between the sites, with 1 Mo at 1.64 Å and 1 F at 1.73 Å. One F lies 0.66 Å from a 3-fold site of S, with 1 H at 1.73 Å, 2 Mo at 2.15 to 2.16 Å and 2 S at 2.67 Å. Those two atoms are 1.73 Å apart.", "point_group": "Cs", "atoms_Å": {"H#1": "0.000 0.000 0.000", "F#2": "-0.001 -1.704 0.306", "Mo#3": "0.000 0.977 -1.317", "Mo#4": "-1.558 -1.992 -1.153", "Mo#5": "1.558 -1.992 -1.154", "S#6": "-1.602 -3.846 0.340", "S#7": "1.602 -3.845 0.339"}, "largest_force_left_eV/Å": 0.004}, "electrons_in_r²SCAN": {"net_spin_μB": 0, "least_gap_within_one_spin_at_the_k_point_eV": 1.35, "energies_of_other_net_spins_above_it_unrelaxed_eV": {"2 μB": 1.28}}, "top_of_the_host's_phonon_bands_in_r²SCAN": "476 cm⁻¹, from the force constants of a perfect cell of 120 sites. Those lack the long-range field of the longest longitudinal optical waves, which may lie higher, or in a gap. Without that field a gap among the optical bands can also close, and a mode in it then isn't listed.", "local_modes": [{"r²SCAN_wavenumber_cm⁻¹": 2102, "degeneracy": 1, "lies": "342% above the host's phonon bands", "motion": "It mainly stretches Mo#3–H#1.", "shares_of_its_kinetic_energy": {"H#1": 0.99}, "moves_for_a_longest_of_1": {"H#1": "0.00 -0.68 0.74"}, "changes_of_bonds_with_those_moves": {"H#1–Mo#3": 1.0, "H#1–F#2": -0.8}, "direction_of_H#1's_move": "43° from the c axis", "isotopes_in_r²SCAN": [{"change": "D in place of H at H#1", "wavenumber_cm⁻¹": 1494, "shift_cm⁻¹": -607.6, "ratio_of_H's_to_D's": 1.407}], "anharmonic_in_r²SCAN": {"fundamental_cm⁻¹": 2027, "change_from_the_harmonic_%": -3.6, "first_overtone_cm⁻¹": 3971, "fundamental_with_D_cm⁻¹": 1457, "ratio_of_H's_to_D's": 1.391, "change_in_Mo#3–H#1_in_Å_and_energy_in_eV": ["-0.321 1.345", "-0.160 0.265", "0.000 0.000", "0.160 0.168", "0.321 0.536", "0.481 0.946"]}, "by_method_cm⁻¹": {"r²SCAN": 2102, "HSE06": 2122, "PBEsol": 1993, "RPBE": 2029}, "methods'_range_as_%_of_their_mean": 6.2}, {"r²SCAN_wavenumber_cm⁻¹": 820, "degeneracy": 1, "lies": "72% above the host's phonon bands", "shares_of_its_kinetic_energy": {"H#1": 0.94, "F#2": 0.04}, "moves_for_a_longest_of_1": {"H#1": "0.00 0.74 0.67"}, "changes_of_bonds_with_those_moves": {"H#1–Mo#3": 0.11, "H#1–F#2": 0.64}, "direction_of_H#1's_move": "48° from the c axis", "isotopes_in_r²SCAN": [{"change": "D in place of H at H#1", "wavenumber_cm⁻¹": 601, "shift_cm⁻¹": -219.8, "ratio_of_H's_to_D's": 1.366}], "by_method_cm⁻¹": {"r²SCAN": 820, "HSE06": 831, "PBEsol": 780, "RPBE": 779}, "methods'_range_as_%_of_their_mean": 6.5}, {"r²SCAN_wavenumber_cm⁻¹": 663, "degeneracy": 1, "lies": "39% above the host's phonon bands", "motion": "H#1 moves across its bonds to Mo#3 and F#2: a bend, or wag.", "shares_of_its_kinetic_energy": {"H#1": 0.89, "Mo#3": 0.07}, "moves_for_a_longest_of_1": {"H#1": "-1.00 0.00 0.00"}, "direction_of_H#1's_move": "90° from the c axis", "isotopes_in_r²SCAN": [{"change": "D in place of H at H#1", "wavenumber_cm⁻¹": 503, "shift_cm⁻¹": -159.6, "ratio_of_H's_to_D's": 1.317}], "by_method_cm⁻¹": {"r²SCAN": 663, "HSE06": 693, "PBEsol": 617, "RPBE": 619}, "methods'_range_as_%_of_their_mean": 11.8}], "light_atoms_in_r²SCAN": [{"atom": "H#1", "neighbours_Å": {"Mo#3": 1.64, "F#2": 1.732}, "angle_between_them_°": 137, "principal_axes": [{"axis": "0.00 -0.68 0.73", "force_constant_eV/Å²": 16.2, "own_wavenumber_cm⁻¹": 2091, "quartiles_cm⁻¹": [2100, 2100, 2100]}, {"axis": "0.00 0.73 0.68", "force_constant_eV/Å²": 2.36, "own_wavenumber_cm⁻¹": 799, "quartiles_cm⁻¹": [820, 820, 820]}, {"axis": "1.00 0.00 0.00", "force_constant_eV/Å²": 1.48, "own_wavenumber_cm⁻¹": 632, "quartiles_cm⁻¹": [660, 660, 660]}], "harmonic_zero_point_energy_saved_by_D_meV": 63}, {"atom": "F#2", "neighbours_Å": {"H#1": 1.732, "Mo#4": 2.154, "Mo#5": 2.155, "S#6": 2.674, "S#7": 2.675}, "principal_axes": [{"axis": "0.01 0.79 0.62", "force_constant_eV/Å²": 8.78, "own_wavenumber_cm⁻¹": 354, "quartiles_cm⁻¹": [320, 370, 400]}, {"axis": "0.00 0.62 -0.79", "force_constant_eV/Å²": 7.97, "own_wavenumber_cm⁻¹": 338, "quartiles_cm⁻¹": [280, 300, 320]}, {"axis": "1.00 0.00 -0.01", "force_constant_eV/Å²": 6.89, "own_wavenumber_cm⁻¹": 314, "quartiles_cm⁻¹": [290, 310, 360]}]}], "bonds_by_method_Å": {"H#1–Mo#3": {"r²SCAN": 1.64, "HSE06": 1.635, "PBEsol": 1.661, "RPBE": 1.652}, "F#2–H#1": {"r²SCAN": 1.732, "HSE06": 1.74, "PBEsol": 1.718, "RPBE": 1.716}}, "host_crystal": {"primitive_cell_Å": ["3.1690 0.0000 0.0000", "-1.5845 2.7444 0.0000", "0.0000 0.0000 12.3240"], "supercell_matrices": {"72 sites": [[2, 4, 0], [2, -2, 0], [-1, 0, -1]]}}, "run_times": ["r²SCAN relaxation, force constants and local modes, in VASP, in the small cell (73 atoms): 5,382 s on 16 vCPUs (Intel Xeon).", "HSE06 relaxation and displacements, in VASP, in the small cell (73 atoms): 6,536 s on 32 vCPUs (AMD EPYC).", "PBEsol relaxation and displacements, in VASP, in the small cell (73 atoms): 839 s on 16 vCPUs (AMD EPYC).", "RPBE relaxation and displacements, in VASP, in the small cell (73 atoms): 923 s on 16 vCPUs (AMD EPYC).", "r²SCAN single point at another spin, in VASP, in the small cell (73 atoms): 249 s on 16 vCPUs (AMD EPYC)."]}